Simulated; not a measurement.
{"formula": "LaTiTaGe2", "space_group": "I-4m2", "property": "Bader charges", "method": {"name": "r²SCAN, with Bader's analysis of the density", "program": "our DFT code", "known_error": "In our tests on over 100 crystals, our DFT code's and VASP's mean charges of an element differed by 0.01 e in the median, and by about 0.3 e at most, in perchlorates, where our DFT code's match a calculation with all the electrons."}, "notes": ["A Bader charge is not an oxidation state: in a salt it's usually smaller, and in an alloy it also counts how the atoms share the space.", "Our own script averages the atoms' charges, and gives any maximum of the density on a bond between two like atoms of a non-metal or metalloid to those atoms.", "Electrons between the atoms, as in an electride, count as an atom's unless the density has a maximum there.", "The values leave out spin–orbit coupling."], "values": {"mean_charges_e": {"La": 1.49, "Ti": 1.11, "Ta": 0.32, "Ge": -1.46}, "mean_basin_volumes_Å3": {"La": 21.9, "Ti": 12.2, "Ta": 20.8, "Ge": 24.3}}, "structure": {"cell": {"a": 4.131, "c": 12.123}, "sites": [["La", "2a", 0, 0, 0], ["Ti", "2c", 0, 0.5, 0.25], ["Ta", "2d", 0, 0.5, 0.75], ["Ge", "4e", 0, 0, 0.3886]], "relaxed_in": "r²SCAN", "starting_structure": "a calculated one from the Alexandria database"}, "ground_state": {"method": "r²SCAN", "program": "our DFT code", "energy_above_hull_meV_per_atom": 68, "magnetic_order": "none"}, "run_times": {"this_property": ["Our DFT code, r²SCAN single point with Bader charges (5 atoms, 864 k-points): 44 s on 4 vCPUs (Intel Xeon)."]}}